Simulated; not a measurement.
{"formula": "GdPd3", "space_group": "Pm-3m", "property": "relaxed structure and ground state", "method": {"name": "PBEsol", "program": "VASP 6.6.1", "in_general": "The crystal is relaxed with density functional theory in VASP, a plane-wave PAW code, using PBEsol, a GGA functional, with spin. DFT starts from a learned potential's guess (PET-MAD or PET-OMat) where that lies near the starting structure, and from the starting structure too where the guess goes far. A few collinear magnetic orders are tried wherever a moment survives, and the relaxation keeps the starting symmetry unless such an order lowers it. All this is at 0 K, for perfectly ordered crystals, without zero-point energy, spin–orbit coupling, a Hubbard U or long-range dispersion forces. VASP gives the energies, forces and stresses, and our own optimiser moves the atoms and the cell, with the stress corrected for the finite cutoff."}, "caution": "Some of these results are doubtful; see the notes after them.", "values": {"volume_Å3_per_atom": 16.9, "density_g_per_cm3": 11.71, "formation_energy_eV_per_atom": -0.848, "band_gap_eV": 0.0, "magnetic_order": "antiferromagnetic", "net_spin_moment_μB_per_formula_unit": 0.0, "largest_atomic_spin_moment_μB": 6.93}, "structure": {"cell": {"a": 4.074}, "sites": [["Gd", "1a", 0, 0, 0], ["Pd", "3c", 0, 0.5, 0.5]], "relaxed_in": "PBEsol", "starting_structure": "a measured one from the Crystallography Open Database", "before_relaxation": {"space_group": "Pm-3m", "cell": {"a": 4.08}, "sites": [["Gd", "1a", 0, 0, 0], ["Pd", "3c", 0, 0.5, 0.5]]}}, "measured": ["Measured at an unlisted temperature: a = 4.080 Å (Pramana, Journal of Physics 22, 329, 1984; COD 1522422). The relaxed volume is 0.4% smaller."], "notes_on_the_results": {"notes": ["Relaxed GdPd₃: space group Pm-3m, 4 atoms in the primitive cell, 16.90 Å³ per atom, 11.71 g/cm³", "Neighbours: Gd has 12 Pd at 2.88 Å [cuboctahedron]. Pd has 4 Gd at 2.88 Å and 8 Pd at 2.88 Å [cuboctahedron].", "Formation energy: −0.848 eV per atom, from hcp Gd (space group P6_3/mmc, antiferromagnetic in PBEsol, unlike the real metal) and fcc Pd (space group Fm-3m, ferromagnetic in PBEsol, unlike the real metal).", "Magnetism: undecided, since the lowest states are too close to rank with confidence. One has a net moment of 7.1 μB per formula unit, and the results here are for another, which is antiferromagnetic, with no net moment. Spins are opposed in all of the Gd–Gd pairs at 4.07 Å and in none at 5.76 Å. The spins form alternating (111) layers, 2.4 Å apart. The moments within atomic spheres, whose radii are about 0.4 of each atom's shortest bond and so grow with it, are Gd ±6.93 μB.", "This is the lowest state found from four collinear starts. On the structure relaxed from parallel spins, rougher runs with fewer k-points give the states these energies in meV per Gd, by the share of Gd–Gd pairs that are opposed: this order (all at 4.07 Å), −5.1; parallel, 0; 2/3 at 4.07 Å, +0.6; 1/3 at 4.07 Å, +1.0. With the full k-points, and relaxed only where that promised a gain, this state lies 3.2 meV per Gd below parallel spins. Relaxing this order promised next to no gain, so its structure is the one to which the parallel start relaxed.", "Band gap (PBEsol): none, so it is a metal. The density of states at the Fermi level, averaged over about 0.1 eV, is 0.42 per eV per atom."]}, "run_times": {"this_calculation": ["VASP, PBEsol single point, 7 runs (spin-polarised): from 26 s (4 atoms, 432 k-points, light settings) to 6.2 min (8 atoms, 9×9×9 k-mesh) on 16 vCPUs, summing to 13 min.", "The learned potential PET-OMat, finite-difference Hessian to precondition DFT's relaxation, 2 runs (4 atoms): 7 to 9 s each on 4 vCPUs (AMD EPYC).", "VASP, PBEsol relaxation, 2 runs (4 atoms, spin-polarised): 1.7 min (7×7×7 k-mesh, 4 steps) and 2.4 min (1,458 k-points, 3 steps) on 16 vCPUs (AMD EPYC).", "VASP, PBEsol single point with band energies (8 atoms, 9×9×9 k-mesh, bands at 47 k-points, spin-polarised): 8.0 min on 16 vCPUs (Intel Xeon).", "Together these used 6.8 vCPU-hours."]}}